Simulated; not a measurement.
{"formula": "SrFe2As2", "space_group": "I4/mmm", "property": "relaxed structure and ground state", "method": {"name": "r²SCANh", "program": "dft", "in_general": "The crystal is relaxed with density functional theory in a plane-wave PAW code, using r²SCANh, a hybrid of r²SCAN with a tenth of exact exchange, with spin. DFT starts from a learned potential's guess (PET-MAD or PET-OMat) where that lies near the starting structure, and from the starting structure too where the guess goes far. A few collinear magnetic orders are tried wherever a moment survives, and the relaxation keeps the starting symmetry unless such an order lowers it. All this is at 0 K, for perfectly ordered crystals, without zero-point energy, spin–orbit coupling, a Hubbard U or long-range dispersion forces. Here r²SCAN relaxes each crystal first and searches its magnetic orders. r²SCANh then relaxes it again on a coarser k-mesh, and its energy is corrected to the usual mesh by the change that r²SCAN shows between the two. That leaves an error of about 2 meV per atom in an insulator, and up to 20 in a metal. Where both functionals give a crystal no moments and a gap of over 0.15 eV, and r²SCAN shows that the coarser mesh displaces its structure, that is corrected in the same way."}, "caution": "Some of these results are doubtful; see the notes after them.", "structure": {"cell": {"a": 3.983, "c": 12.918}, "sites": [["Sr", "2a", 0, 0, 0], ["Fe", "4d", 0, 0.5, 0.25], ["As", "4e", 0, 0, 0.3623]], "relaxed_in": "r²SCANh", "starting_structure": "a measured one from the Crystallography Open Database", "before_relaxation": {"space_group": "I4/mmm", "cell": {"a": 3.924, "c": 12.364}, "sites": [["Sr", "2a", 0, 0, 0], ["Fe", "4d", 0, 0.5, 0.25], ["As", "4e", 0, 0, 0.36]]}}, "values": {"volume_Å3_per_atom": 20.49, "density_g_per_cm3": 5.66, "formation_energy_eV_per_atom": -0.694, "band_gap_eV": 0.34, "least_direct_gap_eV": 0.6, "magnetic_order": "antiferromagnetic", "net_spin_moment_μB_per_formula_unit": 0.0, "largest_atomic_spin_moment_μB": 3.14}, "measured": ["Measured at 297 K: a = 3.924 Å and c = 12.364 Å (Journal of Physics: Condensed Matter 20, 452201_1, 2008; COD 9016374). The relaxed volume is 7.7% larger. In the measured cell, the relaxed fractional coordinates put every atom within 0.03 Å of its measured place."], "notes_on_the_results": {"notes": ["Relaxed SrFe₂As₂: space group I4/mmm, 5 atoms in the primitive cell, 20.49 Å³ per atom, 5.66 g/cm³", "Neighbours: Sr has 8 As at 3.33 Å [SrAs₈ cube]. Fe has 4 As at 2.46 Å and 4 Fe at 2.82 Å [FeAs₄ tetrahedron]. As has 4 Fe at 2.46 Å and 4 Sr at 3.33 Å. The shortest Sr–Fe distance is 3.79 Å and Sr–Sr 3.98 Å.", "Formation energy: −0.694 eV per atom, from fcc Sr (space group Fm-3m, ferromagnetic in the lowest state that our search found in r²SCANh, unlike the real metal; the moments lower it by about 15 meV per atom), ferromagnetic bcc Fe (space group Im-3m) and grey As (space group R-3m).", "Magnetism: antiferromagnetic, with no net moment. Spins are opposed in half of the Fe–Fe pairs at 2.82 Å and in all at 3.98 Å. The moments within atomic spheres, whose radii are about 0.4 of each atom's shortest bond and so grow with it, are Fe ±3.14 μB. r²SCAN searched the magnetic orders from ten collinear starts, and its best with opposed spins was then relaxed in r²SCANh, as were parallel spins. In r²SCANh it lies 301 meV per Fe below them, give or take 50 on these k-meshes. So that difference isn't given as the energy between orders. In r²SCAN itself, the best order with opposed spins lies 226 meV per Fe below parallel spins.", "This order strains the crystal by up to 2.6%, which is averaged out in the structure above.", "r²SCANh began from r²SCAN's result, and ran on a coarser k-mesh. r²SCAN makes this crystal a metal, unlike r²SCANh, so it can't correct the energy for that mesh, which may leave it off by a few meV per atom.", "r²SCAN had relaxed the crystal to 19.97 Å³ per atom.", "Band gap (r²SCANh): 0.34 eV, indirect. The least direct gap is 0.60 eV. That is in the zone of the magnetic cell, which is twice as large as the crystal's primitive cell and folds its bands. On this structure r²SCAN has no gap."]}, "run_times": {"this_calculation": ["r²SCAN single point, 16 runs: from 4 s (5 atoms, 400 k-points, light settings) to 16 s (5 atoms, 972 k-points, spin-polarised) on 4 vCPUs (AMD EPYC), summing to 2.2 min.", "r²SCAN single point, 6 runs (spin-polarised): from 8 s (10 atoms, 288 k-points, light settings) to 29 s (20 atoms, 256 k-points) on 16 vCPUs (AMD EPYC), summing to 77 s.", "r²SCAN relaxation, 4 runs (5 atoms, 400 k-points): from 4 s (2 steps) to 21 s (spin-polarised, 8 steps) on 4 vCPUs (AMD EPYC), summing to 41 s.", "r²SCAN relaxation, 3 runs (spin-polarised): from 11 s (5 atoms, 972 k-points, 5 steps) to 27 s (20 atoms, 100 k-points, 5 steps) on 16 vCPUs (AMD EPYC), summing to 57 s.", "r²SCANh single point, 2 runs (10 atoms, spin-polarised): 29 s (90 k-points) and 49 s (100 k-points) on 16 vCPUs (AMD EPYC).", "r²SCANh single point, 4 runs (spin-polarised): from 62 s (5 atoms, 200 k-points) to 3.6 min (10 atoms, 100 k-points) on 16 vCPUs, summing to 8.8 min.", "r²SCANh relaxation (10 atoms, 100 k-points, spin-polarised, 5 steps): 2.4 min on 16 vCPUs (AMD EPYC).", "r²SCANh relaxation (5 atoms, 200 k-points, spin-polarised, 5 steps): 3.5 min on 16 vCPUs (AMD EPYC).", "r²SCAN single point with band energies, 3 runs (10 atoms, 420 k-points, spin-polarised): from 13 s (bands at 28 k-points) to 19 s (bands at 200 k-points) on 16 vCPUs (AMD EPYC), summing to 47 s.", "r²SCANh single point with band energies, 4 runs (10 atoms, 90 k-points, spin-polarised): from 39 s (bands at 5 k-points) to 1.8 min (bands at 7 k-points) on 16 vCPUs, summing to 5.3 min.", "Together these used 6.7 vCPU-hours."]}}